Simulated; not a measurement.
{"property": "capture of carriers at a defect's level", "host": "4H-SiC", "formula": "SiC", "space_group": "P6_3mc", "defect": "Mg on a site of Si next to N on a site of C", "symbol": "Mg_Si–N_C", "level": "(+1/0)", "lies_on": "the hexagonal site of C and the quasi-cubic site of Si", "series": ["Capture at the levels of Mg_Si–N_C in 4H-SiC", "Capture at the (+1/0) level of Mg_Si in 4H-SiC, alone and with a neighbouring defect", "Capture at the (+1/0) level of N_C in 4H-SiC, alone and with a neighbouring defect"], "method": "Every value is calculated by DFT, and not measured, in our plane-wave PAW DFT code. Each is under its method's name: the screened hybrid HSE06; DD-r²SCAN, which is r²SCAN with a share of 1/ε∞ = 0.151 of unscreened exact exchange; the middle-range hybrid HISS; or plain r²SCAN, whose gap is too narrow. The cell has 160 sites, on r²SCAN's lattice, with a shifted 2×2×2 k-mesh and smooth cutoffs centred on 480 eV (HSE06 and HISS) and 510 eV (DD-r²SCAN and r²SCAN). Each charge's start came from a search of many sites, shapes and spins in r²SCAN and HSE06, on an earlier build. HSE06 relaxed those starts. To find two states that a downhill path joins, one charge's structure is then given the other charge and relaxed. Each method relaxed both states at those spins, and followed each along the line through the minima, with closed shells kept unpolarised. Lower electronic states were searched for at both minima's structures, and not at the other points. The points take a looser SCF tolerance than the default, which moved a test's energy by under 0.2 meV. Where the carrier leaves its orbital on the defect, the difference of the two curves is extended as a straight line. Levels have Kumagai and Oba's correction (Phys. Rev. B 89, 195205), and count from that method's own band edges. The ions beyond the cell are added, as a second vibration that a point charge displaces, to the relaxation energies, Huang–Rhys factors, light, barriers and cross-sections. Cross-sections follow Alkauskas, Yan and Van de Walle (Phys. Rev. B 90, 075202), on each method's anharmonic curves. All take HSE06's electron–phonon coupling with the bands within 26 meV of the edge, uncorrected for the cell's charge, and a point charge's Sommerfeld factor at HSE06's harmonic mean mass. That analysis is by our own code. There is no spin–orbit coupling, dispersion term, vibrational entropy or narrowing of the gap by vibrations.", "lab_check": {"result": "This kind missed most of the marks that were set before it was compared with measurements. Only its levels passed. The figures are HSE06's, mostly for Si, Ge and GaN, and no gate oxide or silicon nitride was checked.", "levels": "Passed in HSE06 and DD-r²SCAN, and missed in the other two. 55 of 57 were found, and missed by 0.13 eV on average (10% of the gap), and by up to 0.67. DD-r²SCAN's missed by 0.13, HISS's by 0.18 and r²SCAN's by 0.28. Differences within a host missed by 0.14 eV, which is 90% of their mean size, though those over 0.2 eV had the right sign in 93% of pairs. The only three in oxides (Ga₂O₃ and ZnO) were all about 0.4 eV too shallow (34 to 71% of their depth). HSE06's gaps of GaN and AlN are 8% too narrow, and the other hybrids' 5 to 16% too wide. Oxides' gaps may be further off.", "relaxation_energies": "Missed. 20 were too large by 0.17 eV on average (53% of the measured mean), as an offset and not a factor, and the other hybrids' were larger still. In GaN about 0.07 eV of that comes from how the measured ones are defined. Changes within a host were good to 28%, and those over 0.1 eV had the right sign in 96% of pairs. Ten phonon energies were 37% too low, largely as they leave out the ions beyond the cell.", "light": "Missed. All 16 energies were too low, by 0.45 eV on average (17%; DD-r²SCAN's missed by 12% and HISS's by 11%) and by up to 1.3 in ZnO, though changes over 0.2 eV within a host all had the right sign. Ten widths in GaN were within 11% on average, but their order was unreliable.", "cross_sections": "Missed badly. 30 of 44 got a value. The 16 that release under three times their relaxation energy were off by a median factor of 10, and by up to 10⁵. The other 14 were off by a median factor of about 6,000, and by up to 10¹⁰ or more, nearly all too low, as were all 7 at attractive centres.", "barriers": "Missed. The cross-sections' own had a value for only 11, which missed by 0.02 eV on average, or as much as their size. Of the 16 classical barriers on the curves, 8 were under 0.1 eV, and the rest were 0.12 to 2.3 eV. So a high barrier or a small cross-section here doesn't show that the real capture is slow."}, "known_error": "A random sample, of 69 levels of 25 defects, was repeated in HSE06 in a cell about twice as large, at one k-point. In gaps over 2 eV the levels moved by 0.3% of the gap on average, the relaxation energies by 1.5% of their mean and the barriers by 5% of theirs. In narrower gaps those were 1.3%, 7% and 27%, the last mostly in a few cases. Cross-sections typically moved under twofold, but at worst by over 10⁵ (in Ge). By the later, fuller set of those repeats, about one in nine distances between the minima, and one in seven Huang–Rhys factors, moved by 10% or more. Searching 26 crossings in all coordinates changed their barriers by about 20% of their mean, and lowered 5 by over 0.1 eV. In a small cell, VASP's HSE06 repeated 172 sums of the two relaxation energies to 0.3% of their mean in the wider gaps, and to 0.5% in the narrower. In one more it ended in another electronic state, and was 55% higher. A barrier that rests on an extended curve is rough. Searching 61 defects again, with three times the random moves, found a lower state at 7 of their 183 stable charges (4%).", "definitions": "Q is the mass-weighted distance along the straight line from the higher charge's minimum (x = 0) to the lower's (x = 1). A charge's relaxation energy is its energy at the other's structure above its own minimum. Its phonon energy is from the cell's curvature along Q about that minimum, and its Huang–Rhys factor counts the phonons in its relaxation. A barrier on the curves is the least classical energy at which the two states meet, with the carrier at its band's edge. Tunnelling or a crossing off the line can make a real activation energy far lower, and a repulsive centre's field adds to it. Marcus's is (released − λ)²/4λ, for the mean relaxation energy λ, where the two are within twofold. A capture is inverted if it releases more than the final charge's relaxation energy. Light's energies are vertical ones, between the level and that band's edge. They're given where they lie in the gap and both charges keep the carrier on the defect, and don't show that it glows. A width is at half height, for a Gaussian. It takes one vibration along the line for all those in the cell, and so is narrower than they would give wherever soft and stiff ones both take part. A cross-section is for direct capture by many phonons alone, into one final structure, and is the coefficient over √(3kT/m), with the density-of-states mass. It leaves out capture through excited or hydrogen-like states, other vibrations, Auger capture and light, so a real one can be far larger. The carrier is taken to be in its band, though many oxides trap holes by themselves. A host's atom between the sites, with an empty site beside it, has sometimes just swung aside by about 1 Å, with its bonds whole. A small v is a vacancy.", "notes_with_values_in_HSE06_unless_they_name_another_method": ["Some of these results are doubtful; see the notes after them."], "band_gap_eV": {"HSE06": 3.14, "DD-r²SCAN": 3.5, "HISS": 3.68, "r²SCAN": 2.61}, "level_above_valence_band_eV": {"HSE06": 0.29, "DD-r²SCAN": 0.41, "HISS": 0.46, "r²SCAN": 0.03}, "distance_between_the_minima_u½Å": {"HSE06": 0.76, "DD-r²SCAN": 0.77, "HISS": 0.85, "r²SCAN": 0.62}, "longest_move_of_an_atom_Å": {"HSE06": 0.06, "DD-r²SCAN": 0.06, "HISS": 0.08, "r²SCAN": 0.04}, "part_of_each_relaxation_energy_from_ions_beyond_the_cell_eV": 0.09, "states": [{"charge": 1, "net_spin_μB": 2, "structure_in_HSE06": "One Mg lies on a 4-fold site of Si, with 1 N at 2.03 Å and 3 C at 2.13 to 2.15 Å. One N lies on a 4-fold site of C, with 3 Si at 1.83 Å and 1 Mg at 2.03 Å. Those two atoms are 2.03 Å apart.", "relaxation_energy_eV": {"HSE06": 0.3, "DD-r²SCAN": 0.31, "HISS": 0.38, "r²SCAN": 0.22}, "phonon_energy_meV": {"HSE06": 55, "DD-r²SCAN": 55, "HISS": 60, "r²SCAN": 54}, "Huang_Rhys_factor": {"HSE06": 4.6, "DD-r²SCAN": 4.7, "HISS": 5.7, "r²SCAN": 3.1}}, {"charge": 0, "net_spin_μB": 1, "structure_in_HSE06": "One Mg lies on a 4-fold site of Si, with 1 N at 2.06 Å and 3 C at 2.06 to 2.18 Å. One N lies on a 4-fold site of C, with 3 Si at 1.82 to 1.83 Å and 1 Mg at 2.06 Å. Those two atoms are 2.06 Å apart.", "relaxation_energy_eV": {"HSE06": 0.33, "DD-r²SCAN": 0.34, "HISS": 0.44, "r²SCAN": 0.24}, "phonon_energy_meV": {"HSE06": 63, "DD-r²SCAN": 63, "HISS": 65, "r²SCAN": 61}, "Huang_Rhys_factor": {"HSE06": 4.6, "DD-r²SCAN": 4.8, "HISS": 6.1, "r²SCAN": 3.2}}], "electron_capture": {"reaction": "Mg_Si–N_C(+1) + e⁻ → Mg_Si–N_C(0)", "centre": "attractive", "energy_released_eV": {"HSE06": 2.85, "DD-r²SCAN": 3.09, "HISS": 3.22, "r²SCAN": 2.57}, "barrier_rests_on_an_extended_curve_in": "HSE06, DD-r²SCAN, HISS and r²SCAN", "barrier_on_the_curves_eV": {"HSE06": "over 2.5", "DD-r²SCAN": "over 2.5", "HISS": "over 2.5", "r²SCAN": "over 2.5"}, "Marcus's_barrier_eV": {"HSE06": "over 2.5", "DD-r²SCAN": "over 2.5", "HISS": "over 2.5", "r²SCAN": "over 2.5"}, "emitted_light_eV": {"HSE06": 2.52, "DD-r²SCAN": 2.74, "HISS": 2.78, "r²SCAN": 2.34}, "its_width_at_0_K_eV": {"HISS": 0.42}, "absorbed_light_that_frees_the_carrier_eV": {"DD-r²SCAN": 3.4, "HISS": 3.6}, "doubts_on_the_cross_section": "In HSE06 the capture releases over three times its relaxation energy, where one vibration gives far too little, and other routes usually take over. An attractive centre often captures much faster through its hydrogen-like states.", "direct_multiphonon_cross_section_at_300_K_cm²": {"HSE06": "under 1e-24", "DD-r²SCAN": "under 1e-24", "HISS": "under 1e-24", "r²SCAN": "under 1e-24"}, "in_HSE06": {"coupling_eV_per_u½Å": 0.0036, "coupling_taken_at": "Mg_Si–N_C(0)", "Sommerfeld_factor_at_300_K": 9.5}}, "hole_capture": {"reaction": "Mg_Si–N_C(0) + h⁺ → Mg_Si–N_C(+1)", "centre": "neutral", "energy_released_eV": {"HSE06": 0.29, "DD-r²SCAN": 0.41, "HISS": 0.46, "r²SCAN": 0.03}, "barrier_on_the_curves_eV": {"HSE06": 0.0, "DD-r²SCAN": 0.01, "HISS": 0.01, "r²SCAN": 0.04}, "Marcus's_barrier_eV": {"HSE06": 0.0, "DD-r²SCAN": 0.01, "HISS": 0.0, "r²SCAN": 0.04}, "emitted_light_eV": {"DD-r²SCAN": 0.1, "HISS": 0.08}, "absorbed_light_that_frees_the_carrier_eV": {"HSE06": 0.62, "DD-r²SCAN": 0.76, "HISS": 0.9, "r²SCAN": 0.27}, "doubts_on_the_cross_section": "The coupling was taken at a minimum beyond the stretch over which the curves follow one orbital, so it may be another orbital's.", "direct_multiphonon_cross_section_at_300_K_cm²": {"HSE06": 7.1e-15, "DD-r²SCAN": 6.4e-15, "HISS": 8.1e-15, "r²SCAN": 1.2e-15}, "its_range_among_the_hybrids_in_decades": 0.1, "in_HSE06": {"coupling_eV_per_u½Å": 0.052, "coupling_taken_at": "Mg_Si–N_C(+1)", "Sommerfeld_factor_at_300_K": 1.0, "coefficient_at_300_K_cm³_per_s": 6.5e-08, "cross_section_cm²": {"150 K": 1e-14, "450 K": 5.4e-15}, "its_activation_energy_near_300_K_eV": -0.02}}, "agreement_between_methods": {"the_level_lies": {"in the gap's lower half": "HSE06, DD-r²SCAN, HISS and r²SCAN"}, "the_lower_barrier_on_the_curves_is": {"the hole's": "HSE06, DD-r²SCAN, HISS and r²SCAN"}, "the_electron's_capture_is": {"inverted": "HSE06, DD-r²SCAN, HISS and r²SCAN"}, "the_hole's_capture_is": {"not inverted": "HSE06 and r²SCAN", "inverted": "DD-r²SCAN and HISS"}, "range_of_λ_among_the_hybrids_as_percent_of_its_mean": 27}, "atoms_in_HSE06": {"orbital_that_takes_the_carrier": "By Löwdin's projections at x = 0.5 and one k-point, which can make like atoms differ, it has 31% on C1 (mostly p) and 29% on C3 (mostly p), and 7% on the half of the atoms that is furthest from the defect.", "bonds_and_near_distances_that_change_most_Å_from_+1_to_0": ["C3–Mg1 2.146 → 2.077", "C1–Mg1 2.127 → 2.059", "C2–Mg1 2.128 → 2.181", "Si4–C1 1.866 → 1.818", "Si6–C3 1.859 → 1.819", "Mg1–N1 2.034 → 2.064"], "columns": "atom | place at x = 0, in Å from the defect's middle | move to x = 1, in Å | moments at x = 0 and 1, in μB | Bader charges likewise", "nearest_atoms": ["Mg1 | 0.84 -0.48 0.31 | 0.01 -0.04 0.04 | 0.12 0.06 | 1.63 1.64", "N1 | -0.84 0.48 -0.31 | 0.01 0.00 0.00 | 0.00 0.00 | -2.40 -2.40", "Si1 | -0.69 2.17 0.37 | 0.00 -0.01 0.01 | 0.00 0.00 | 2.92 2.92", "Si2 | -2.23 -0.49 0.37 | 0.01 -0.01 0.00 | 0.00 0.00 | 2.92 2.92", "Si3 | -0.69 0.40 -2.13 | 0.01 -0.01 0.00 | 0.00 0.00 | 2.92 2.92", "C1 | 0.91 -2.52 -0.29 | 0.00 0.05 -0.01 | 0.37 0.04 | -2.53 -2.86", "C2 | 2.64 0.47 -0.29 | 0.02 0.02 -0.02 | 0.37 0.44 | -2.54 -2.45", "C3 | 0.91 -0.53 2.46 | 0.00 0.03 -0.03 | 0.31 0.04 | -2.59 -2.85", "Si4 | 0.90 -2.32 -2.15 | 0.00 -0.01 0.03 | 0.04 0.00 | 2.86 2.87", "Si5 | -0.67 -3.21 0.41 | 0.04 0.01 -0.03 | 0.03 0.01 | 2.87 2.87", "Si6 | 0.91 1.27 2.92 | 0.00 -0.03 0.02 | 0.03 0.00 | 2.86 2.87", "Si7 | 2.47 -3.21 0.41 | -0.04 0.01 -0.03 | 0.03 0.00 | 2.88 2.88"]}, "curves_in_HSE06": {"columns": "x | Q in u½Å | the cell's energy in eV above its own minimum, of Mg_Si–N_C(+1) | of Mg_Si–N_C(0). Brackets mark a point that the curve leaves out, as one charge's electrons are changing their state there or before it, and a dash one that wasn't obtained.", "points": ["-3.63 | -2.76 | 2.606 | –", "-2.70 | -2.05 | 1.414 | –", "-1.75 | -1.33 | 0.595 | –", "-0.82 | -0.62 | 0.132 | (0.489)", "0.00 | 0.00 | 0.000 | (0.243)", "0.25 | 0.19 | 0.013 | 0.144", "0.50 | 0.38 | 0.053 | 0.065", "0.75 | 0.57 | 0.119 | 0.016", "1.00 | 0.76 | 0.213 | 0.000", "1.73 | 1.31 | 0.629 | 0.147", "2.46 | 1.87 | (1.152) | 0.609", "3.20 | 2.43 | – | 1.406", "3.96 | 3.01 | – | 2.605"]}, "host_crystal": {"primitive_cell_Å": ["3.0779 0.0000 0.0000", "-1.5390 2.6655 0.0000", "0.0000 0.0000 10.0772"], "supercell_matrix": [[0, 4, 0], [2, -1, -1], [-5, -2, 0]], "nearest_image_Å": 12.3, "means_over_directions_in_r²SCAN": {"optical_permittivity": 6.64, "static_permittivity": 10.0, "mean_longitudinal_optical_phonon_meV": 121}, "masses_of_one_band_and_valley_in_HSE06": {"electron": {"density_of_states": 0.35, "harmonic_mean": 0.34}, "hole": {"density_of_states": 1.6, "harmonic_mean": 0.68}}}, "notes_on_the_results": {"notes_with_values_in_HSE06_unless_they_name_another_method": ["In HSE06 and DD-r²SCAN the carrier changes its orbital on the defect between the minima. The curves keep to one orbital, so barriers beyond that change are less sure.", "In r²SCAN the curves leave out one or more points at or between the minima, from where the energy or slope breaks from their trend, so barriers beyond that are less sure."]}, "run_times": ["HSE06 relaxation and search for lower electronic states in our DFT code, 3 runs (160 atoms): 31 to 48 s each on one H100.", "HSE06 in our DFT code: both charges' relaxations, the points of both curves, and the searches for lower electronic states (160 atoms): 232 s on one H100.", "HSE06 relaxation of the perfect supercell, and band edges in the primitive cell, in our DFT code (160 atoms): 14 s on one H200.", "HSE06 electron–phonon couplings with the band edges in our DFT code (160 atoms): 186 s on one H100.", "DD-r²SCAN in our DFT code: both charges' relaxations, the points of both curves, and the searches for lower electronic states (160 atoms): 306 s on one H100.", "DD-r²SCAN relaxation of the perfect supercell, and band edges in the primitive cell, in our DFT code (160 atoms): 15 s on one H200.", "HISS in our DFT code: both charges' relaxations, the points of both curves, and the searches for lower electronic states (160 atoms): 300 s on one H100.", "HISS relaxation of the perfect supercell, and band edges in the primitive cell, in our DFT code (160 atoms): 38 s on one H200.", "r²SCAN in our DFT code: both charges' relaxations, the points of both curves, and the searches for lower electronic states (160 atoms): 1,521 s on 32 vCPUs (AMD EPYC 9755).", "r²SCAN relaxation of the perfect supercell, and band edges in the primitive cell, in our DFT code (160 atoms): 17 s on 32 vCPUs (AMD EPYC)."]}